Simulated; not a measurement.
{"formula": "CuInHfS4", "space_group": "Imma", "property": "orbital make-up of the electronic states", "method": {"name": "r²SCAN, with Löwdin's projections of the states", "program": "our DFT code", "known_error": "In our tests on 61 crystals, our DFT code and VASP agreed within 0.05 eV on a centre and 1 point on a share nine times in ten, but another choice of orbitals often changes a share by 10 to 60% of itself, and typically moves a centre by 0.1 eV, or by 0.3 for an early metal's d and 0.7 for a metal's p."}, "notes": ["Our DFT code projects the states on free atoms' orbitals, made orthogonal by Löwdin's method, and our own script averages over energy, so counts and shares are approximate.", "A shell's centre is the mean energy of the middle 80% of its filled states, over all its element's atoms, and its marks are the means around their 10% and 90% points. Its count includes its share of the bonds, so a formally empty shell has one too.", "Energies are from the valence-band top, and states are counted down to −12 eV, or −17 for In 5s, In 5p, Hf 5d and S 3p. A shell may have gaps between its marks, so its centre is a mean and needn't be a level. Weight in a distant band can pull a mark far out, and the centre too.", "The shares of the highest filled and the lowest empty state are means over any states that are degenerate with them. Those within 0.3 eV can differ, since a flatter band nearby can outweigh that state.", "The rest of the states lies in shells that aren't named, such as most elements' outer s, or in no orbital, as between the atoms. Most metals' empty p shells aren't projected on, so their neighbours' counts and shares take in part of that weight.", "These states are calculated without spin–orbit coupling, which would split Hf 5d and In 5p.", "The remaining notes are on the crystal's structure and ground state.", "r²SCAN puts Cu's and Ag's filled d levels too high, so such a compound's gap is typically 0.6 to 1.1 eV too narrow, and can close."], "values": {"filled_shells": {"Cu 3d": {"electrons_per_atom": 9.7, "centre_eV": -1.42, "lower_mark_eV": -3.4, "upper_mark_eV": -0.5}, "In 5s": {"electrons_per_atom": 0.9, "centre_eV": -6.78, "lower_mark_eV": -13.6, "upper_mark_eV": -2.8}, "In 5p": {"electrons_per_atom": 1.5, "centre_eV": null, "lower_mark_eV": null, "upper_mark_eV": -2.3}, "Hf 5d": {"electrons_per_atom": 2.5, "centre_eV": null, "lower_mark_eV": null, "upper_mark_eV": -1.1}, "S 3p": {"electrons_per_atom": 4.7, "centre_eV": -3.26, "lower_mark_eV": -5.4, "upper_mark_eV": -1.1}}, "shares_within_0.3_eV_of_the_valence_band_top_percent": {"S 3p": 47, "Cu 3d": 47, "Hf 5d": 2, "the rest": 3}, "shares_within_0.3_eV_of_the_conduction_band_bottom_percent": {"Hf 5d": 62, "S 3p": 13, "In 5s": 10, "Cu 3d": 3, "the rest": 12}, "shares_of_the_highest_filled_state_percent": {"S 3p": 53, "Cu 3d": 45, "the rest": 3}, "shares_of_the_lowest_empty_state_percent": {"Hf 5d": 65, "In 5s": 11, "S 3p": 9, "Cu 3d": 1, "the rest": 13}}, "structure": {"cell": {"a": 7.321, "b": 7.398, "c": 10.643}, "sites": [["Cu", "4e", 0, 0.25, 0.6203], ["In", "4a", 0, 0, 0], ["Hf", "4c", 0.25, 0.25, 0.25], ["S", "8h", 0, 0.0093, 0.2546], ["S", "8i", 0.2469, 0.25, 0.0085]], "relaxed_in": "r²SCAN", "starting_structure": "a calculated one from the Alexandria database"}, "ground_state": {"method": "r²SCAN", "program": "our DFT code", "energy_above_hull_meV_per_atom": 26, "magnetic_order": "none"}, "notes_on_the_results": {"notes": ["Part of In 5p lies far down, among the s bands, which pull its lower mark down to −13.5 eV, and can pull its centre too, which comes out at −7.13 eV, so neither is given as a value.", "Part of Hf 5d lies far down, among the s bands, which pull its lower mark down to −12.1 eV, and can pull its centre too, which comes out at −4.39 eV, so neither is given as a value."]}, "run_times": {"this_property": ["Our DFT code, r²SCAN single point with density of states (14 atoms, 6×6×6 k-mesh, 11×11×11 k-mesh for the density of states): 44 s on 16 vCPUs (AMD EPYC)."]}}